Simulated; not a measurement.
{"material": "HfO2 with Gd on 6.25% of the cation sites, Si on 3.12% of the cation sites and compensating vacancies on 1.56% of the O sites, stress-free", "series": ["Fluorite oxides with 2 Gd on cation sites, 1 Si on cation sites and 1 anion vacancy, in a cell of 32 formula units, stress-free: the host changes", "HfO2 with 2 X on cation sites, 1 Si on cation sites and 1 anion vacancy, in a cell of 32 formula units, stress-free: the element X changes", "HfO2 with 2 Gd on cation sites, 1 X on cation sites and 1 anion vacancy, in a cell of 32 formula units, stress-free: the element X changes", "HfO2 with 2n Gd on cation sites, n Si on cation sites and n anion vacancies, in a cell of 32 formula units, stress-free: the number n changes"], "method": "Plane-wave PAW DFT in our DFT code, with static nuclei, in a neutral periodic cell of 32 formula units, Hf29Gd2SiO63. Structures were searched with the learned potential PET-MAD, which also proposed the steps, and relaxed on r²SCAN+rVV10's forces at the k-point (¼, ¼, ¼). Values in r²SCAN, PBEsol and LDA are each relaxed again in that functional, on its own lattice, and HSE06's are single points on the r²SCAN+rVV10 structures. Energies, gaps and charges are taken on four k-points that include Γ, after a search for lower electronic states, which also tries spin in the main method, and in the others if the gap is narrow. A gap is between the last filled and the first empty level there, a defect's included. The smooth cutoff is centred at 570 eV, or 510 eV in HSE06. The cell's edges are free and its angles held, but for the monoclinic phase's own. The polar phase's long axis is a, its polar and spacer layers alternate along b, and its polar axis is c. Space groups are those of the pure oxides. Each phase was tested for a plateau by relaxing its atoms further, towards 0.001 eV/Å, and then its cell if they moved, and any fall of over 0.5 meV per formula unit was kept. The cations are in one fixed quasi-random arrangement. The 4f shell of Gd is held in the core. Coordinations are Hoppe's effective ones, with their weighted bond lengths. PET-MAD tried each compensating vacancy or guest anion on each site in turn, separately in each stress-free phase. The search for the tetragonal phase leans against forms in which Hf and Zr lose their eighth bond, and of two searches for a sevenfold phase, one that keeps it whole is preferred to one that half collapses. Two cells' levels are lined up by the mean electrostatic potential at their O atoms. There is no vibrational, surface or interface energy.", "known_errors": ["The checks against measurements give mean differences, for r²SCAN+rVV10 unless another method is named. Our marks were set beforehand. A value's is in brackets, and changes between compositions or stresses have to be within 50% of their size, with 80% going the right way.", "The polar phase's lattice constants, against measured ones of HfO2 with Ce, Y or Zr and of ZrO2: 0.6% off on 16 values (mark 1%). This met our marks.", "The HSE06 gap, against a film of Hf0.5Zr0.5O2: 6% too high on 1 value (mark 10%). This met our marks.", "The tetragonal phase's energy over the monoclinic's at 0 K, against the heats of that change in hot HfO2 and ZrO2: 28% too high on 2 values (mark 30%); the change is 98% off. This missed our marks.", "Whether the dopants with which one lab found a high remanent polarisation (Y, La, Sr, Ba, Nd, Sm and Er) favour polar over monoclinic HfO2, at 6.25%, more than those with a low one (Al, Ga, In, Mg, Co and Ni): 42 of 42 pairs go the right way. This met our marks. The order within either group wasn't tested.", "Which way HfO2's phases move with more Y, Sr, Ba, Mg or Ce, against experiment: 5 of 6 go the right way. This met our marks. The wrong one is Mg's.", "Other dopants weren't checked, nor the effects of vacancies or strain.", "VASP's r²SCAN+rVV10 differs by 6% on 23 energies (of 36 meV per formula unit on average).", "In undoped crystals, on 33 energies (of 47 meV per formula unit on average), the differences from the RPA are 6% for r²SCAN+rVV10, 33% for r²SCAN, 13% for PBEsol, 35% for LDA and 50% for HSE06.", "A doped cell's stress-free phases are searched twice, the second time harder. So a lower form may remain.", "Another quasi-random arrangement of the dopants changed 84 energies between phases by 24% on average, and 28 meV per formula unit at most."], "doubts": ["Some of these results are doubtful; see the notes after them."], "energy_over_the_polar_phase_meV_per_formula_unit": {"monoclinic (P2₁/c)": {"r²SCAN+rVV10": -29.4, "r²SCAN": -47.3, "PBEsol": -45.6, "LDA": -33.0, "HSE06": -56.9, "methods_agree_on_the_sign": "yes"}, "antipolar orthorhombic (Pbca)": {"r²SCAN+rVV10": -11.4, "r²SCAN": -7.4, "PBEsol": -10.2, "LDA": -13.6, "HSE06": -4.1, "methods_agree_on_the_sign": "yes"}, "tetragonal (P4₂/nmc)": {"r²SCAN+rVV10": -10.0, "r²SCAN": -9.9, "PBEsol": -8.7, "LDA": -13.2, "HSE06": -13.4, "methods_agree_on_the_sign": "yes"}}, "lowest_of_these": {"r²SCAN+rVV10": "monoclinic", "r²SCAN": "monoclinic", "PBEsol": "monoclinic", "LDA": "monoclinic", "HSE06": "monoclinic"}, "r²SCAN+rVV10_over_the_polar_phase_in_two_other_quasi_random_arrangements_searched_once_meV_per_formula_unit": [{"monoclinic": -11.9, "antipolar": -6.6, "tetragonal": -6.5}, {"monoclinic": -20.3, "antipolar": -4.4, "tetragonal": -10.9}], "changes": {"from": "HfO2, stress-free", "the monoclinic (P2₁/c) phase's energy over the polar phase's, in meV per formula unit": {"r²SCAN+rVV10": 14.8, "r²SCAN": 14.4, "PBEsol": 15.2, "LDA": 16.6, "HSE06": 12.4, "methods_agree_on_the_sign": "yes"}, "the antipolar orthorhombic (Pbca) phase's energy over the polar phase's, in meV per formula unit": {"r²SCAN+rVV10": 8.4, "r²SCAN": 8.6, "PBEsol": 6.5, "LDA": 5.0, "HSE06": 9.3, "methods_agree_on_the_sign": "yes"}, "the tetragonal (P4₂/nmc) phase's energy over the polar phase's, in meV per formula unit": {"r²SCAN+rVV10": -91.3, "r²SCAN": -92.6, "PBEsol": -84.0, "LDA": -81.5, "HSE06": -90.6, "methods_agree_on_the_sign": "yes"}, "the polar phase's gap, in eV": {"r²SCAN+rVV10": -0.5, "r²SCAN": -0.45, "PBEsol": -0.43, "LDA": -0.45, "HSE06": -0.53, "methods_agree_on_the_sign": "yes"}, "the polar phase's last filled and first empty levels, in eV": {"HSE06": [0.03, -0.5]}}, "phases": {"polar orthorhombic (Pca2₁)": {"search": "PET-MAD relaxed 91 starts, of which 91 kept this phase, and r²SCAN+rVV10 refined 8.", "r²SCAN+rVV10": {"a_b_c_A": [5.243, 5.042, 5.072], "volume_per_cation_site_A3": 33.52, "by_element": {"Gd": {"coordination": 6.7, "bond_A": 2.288, "bader_charge_e": 2.21}, "Hf": {"coordination": 6.6, "bond_A": 2.125, "bader_charge_e": 2.73}, "Si": {"coordination": 4.0, "bond_A": 1.678, "bader_charge_e": 3.3}, "O": {"coordination": 3.2, "bond_A": 2.1, "bader_charge_e": -1.38}}, "mean_anion_shifts_from_fluorite_A": {"tetragonal_along_a": 0.338, "polar_along_c": 0.253, "antipolar_along_c": 0.245}, "rms_shift_from_the_pure_phase_A": 0.17}, "r²SCAN": {"a_b_c_A": [5.261, 5.056, 5.087]}, "PBEsol": {"a_b_c_A": [5.239, 5.041, 5.07]}, "LDA": {"a_b_c_A": [5.189, 4.999, 5.026]}, "gap_eV": {"r²SCAN+rVV10": 4.48, "r²SCAN": 4.53, "PBEsol": 3.95, "LDA": 3.92, "HSE06": 5.61}, "lowest_sites_found": [{"what": "anion vacancy", "bonded_sites": ["Hf", "Hf", "Si"], "nearest_dopant_A": 2.1}]}, "monoclinic (P2₁/c)": {"search": "PET-MAD relaxed 91 starts, of which 91 kept this phase, and r²SCAN+rVV10 refined 11.", "r²SCAN+rVV10": {"a_b_c_A": [5.307, 5.121, 5.184], "angles_deg": [90.0, 90.0, 99.2], "volume_per_cation_site_A3": 34.76, "by_element": {"Gd": {"coordination": 6.6, "bond_A": 2.274, "bader_charge_e": 2.19}, "Hf": {"coordination": 6.5, "bond_A": 2.119, "bader_charge_e": 2.72}, "Si": {"coordination": 4.0, "bond_A": 1.677, "bader_charge_e": 3.3}, "O": {"coordination": 3.2, "bond_A": 2.097, "bader_charge_e": -1.37}}}, "r²SCAN": {"a_b_c_A": [5.338, 5.144, 5.182], "angles_deg": [90.0, 90.0, 99.4]}, "PBEsol": {"a_b_c_A": [5.308, 5.123, 5.181], "angles_deg": [90.0, 90.0, 99.5]}, "LDA": {"a_b_c_A": [5.25, 5.072, 5.146], "angles_deg": [90.0, 90.0, 99.5]}, "gap_eV": {"r²SCAN+rVV10": 4.45, "r²SCAN": 4.53, "PBEsol": 3.98, "LDA": 3.92, "HSE06": 5.59}, "last_filled_and_first_empty_levels'_shifts_from_the_polar_phase_eV": {"HSE06": [0.05, 0.03]}, "lowest_sites_found": [{"what": "anion vacancy", "bonded_sites": ["Hf", "Hf", "Si"], "nearest_dopant_A": 2.1}]}, "antipolar orthorhombic (Pbca)": {"search": "PET-MAD relaxed 91 starts, of which 91 kept this phase, and r²SCAN+rVV10 refined 4.", "r²SCAN+rVV10": {"a_b_c_A": [5.223, 5.02, 5.077], "volume_per_cation_site_A3": 33.27, "by_element": {"Gd": {"coordination": 6.8, "bond_A": 2.298, "bader_charge_e": 2.21}, "Hf": {"coordination": 6.7, "bond_A": 2.128, "bader_charge_e": 2.73}, "Si": {"coordination": 4.0, "bond_A": 1.687, "bader_charge_e": 3.3}, "O": {"coordination": 3.2, "bond_A": 2.104, "bader_charge_e": -1.38}}}, "r²SCAN": {"a_b_c_A": [5.233, 5.037, 5.092]}, "PBEsol": {"a_b_c_A": [5.218, 5.015, 5.068]}, "LDA": {"a_b_c_A": [5.176, 4.971, 5.023]}, "gap_eV": {"r²SCAN+rVV10": 4.73, "r²SCAN": 4.74, "PBEsol": 4.2, "LDA": 4.16, "HSE06": 5.88}, "last_filled_and_first_empty_levels'_shifts_from_the_polar_phase_eV": {"HSE06": [-0.12, 0.15]}, "lowest_sites_found": [{"what": "anion vacancy", "bonded_sites": ["Hf", "Hf", "Si"], "nearest_dopant_A": 2.1}]}, "tetragonal (P4₂/nmc)": {"search": "PET-MAD relaxed 123 starts, of which 122 kept this phase, and r²SCAN+rVV10 refined 18.", "r²SCAN+rVV10": {"a_b_c_A": [5.162, 5.108, 5.075], "volume_per_cation_site_A3": 33.46, "by_element": {"Gd": {"coordination": 7.5, "bond_A": 2.339, "bader_charge_e": 2.22}, "Hf": {"coordination": 6.6, "bond_A": 2.13, "bader_charge_e": 2.73}, "Si": {"coordination": 4.0, "bond_A": 1.645, "bader_charge_e": 3.29}, "O": {"coordination": 3.2, "bond_A": 2.106, "bader_charge_e": -1.38}}, "rms_shift_from_the_pure_phase_A": 0.35, "share_of_Hf_and_Zr_with_eight_bonds_of_those_that_vacancies_allow": 0.47}, "r²SCAN": {"a_b_c_A": [5.203, 5.126, 5.078]}, "PBEsol": {"a_b_c_A": [5.157, 5.106, 5.073]}, "LDA": {"a_b_c_A": [5.102, 5.063, 5.031]}, "gap_eV": {"r²SCAN+rVV10": 4.83, "r²SCAN": 4.82, "PBEsol": 4.29, "LDA": 4.28, "HSE06": 6.0}, "last_filled_and_first_empty_levels'_shifts_from_the_polar_phase_eV": {"HSE06": [-0.08, 0.31]}, "lowest_sites_found": [{"what": "anion vacancy", "bonded_sites": ["Hf", "Hf", "Hf", "Si"], "nearest_dopant_A": 2.1}]}, "non-polar orthorhombic (Pbcn)": {"search": "PET-MAD relaxed 91 starts, of which 91 kept this phase, and r²SCAN+rVV10 refined 7.", "not_found": "In r²SCAN+rVV10 it relaxed to a structure nearer to the polar phase. It ended 0.17 Å rms from the pure polar phase, with 0 atoms over 0.7 Å from its sites, and 10% of the way to another variant of it. That end lies at +2.1 meV per formula unit from the polar phase."}}, "r²SCAN+rVV10_structure_of_the_polar_phase": {"cell_A": [[10.486, 0.0, 0.0], [0.0, 10.085, 0.0], [0.0, 0.0, 10.144]], "fractional_positions": {"Gd": "0.0120 0.0091 0.0004; 0.5100 0.5045 0.4952", "Hf": "0.0167 0.0051 0.5068; 0.9783 0.2318 0.2635; 0.9869 0.2426 0.7473; 0.0135 0.5104 0.9970; 0.0136 0.5123 0.5008; 0.9823 0.7447 0.2622; 0.9817 0.7417 0.7505; 0.2327 0.0092 0.2502; 0.2361 0.0088 0.7516; 0.2647 0.2458 0.9968; 0.2646 0.2363 0.4968; 0.2357 0.5092 0.7508; 0.2787 0.7450 0.9982; 0.2606 0.7403 0.4983; 0.5165 0.0138 0.9968; 0.5119 0.0037 0.4985; 0.4844 0.2436 0.2481; 0.4835 0.2422 0.7487; 0.5204 0.5107 0.9960; 0.4876 0.7427 0.2453; 0.4829 0.7419 0.7441; 0.7290 0.0104 0.2488; 0.7332 0.0097 0.7488; 0.7695 0.2458 0.9982; 0.7644 0.2426 0.5037; 0.7384 0.5107 0.2467; 0.7340 0.5104 0.7490; 0.7684 0.7449 0.9978; 0.7608 0.7421 0.4992", "Si": "0.2470 0.4880 0.2638", "O": "0.1323 0.1663 0.1370; 0.1148 0.1390 0.3808; 0.1337 0.1427 0.6258; 0.1261 0.1554 0.8714; 0.1720 0.4057 0.3862; 0.0735 0.4061 0.6677; 0.1803 0.4112 0.9268; 0.1429 0.5587 0.1605; 0.1053 0.6585 0.3945; 0.1321 0.6436 0.6355; 0.1171 0.6500 0.8917; 0.0758 0.8991 0.1876; 0.1834 0.9119 0.4333; 0.0671 0.9096 0.6823; 0.1941 0.9090 0.9255; 0.3804 0.1157 0.1242; 0.3639 0.0949 0.3747; 0.3819 0.1100 0.6219; 0.3694 0.1080 0.8741; 0.3163 0.3661 0.1797; 0.4223 0.3253 0.4195; 0.3201 0.3481 0.6669; 0.4305 0.3439 0.9266; 0.4037 0.6236 0.1097; 0.3424 0.5936 0.3479; 0.3737 0.6134 0.6230; 0.3691 0.6070 0.8691; 0.3178 0.8435 0.1766; 0.4321 0.8273 0.4285; 0.3188 0.8464 0.6734; 0.4356 0.8433 0.9236; 0.6332 0.1483 0.1225; 0.6105 0.1412 0.3728; 0.6319 0.1440 0.6230; 0.6155 0.1491 0.8740; 0.5756 0.4060 0.1742; 0.6898 0.3985 0.4119; 0.5733 0.4068 0.6904; 0.6896 0.4137 0.9316; 0.6447 0.6417 0.1221; 0.6227 0.6499 0.3662; 0.6346 0.6495 0.6274; 0.6185 0.6484 0.8734; 0.5652 0.9118 0.1751; 0.6787 0.9108 0.4283; 0.5658 0.9123 0.6786; 0.6831 0.9154 0.9299; 0.8723 0.1178 0.1352; 0.8646 0.1075 0.3774; 0.8842 0.1060 0.6258; 0.8591 0.1178 0.8699; 0.8608 0.3684 0.1663; 0.9350 0.3400 0.4318; 0.8206 0.3443 0.6753; 0.9390 0.3422 0.9237; 0.8980 0.6220 0.1222; 0.8649 0.6047 0.3755; 0.8823 0.6073 0.6230; 0.8697 0.5994 0.8742; 0.8188 0.8486 0.1766; 0.9248 0.8457 0.4299; 0.8166 0.8427 0.6765; 0.9256 0.8339 0.9176"}}, "notes_on_the_results": {"doubts": ["The cell that is listed as tetragonal is so only on average. It has distorted with the cell's own period, and only 47% of the Hf and Zr that could have eight bonds keep them. An undistorted tetragonal phase would lie higher."]}, "run_times": ["one phase's search with PET-MAD, and its r²SCAN+rVV10 relaxations in our DFT code, 20 runs (95 atoms): 450 to 3,207 s each on 8 vCPUs (AMD EPYC, Intel Xeon).", "tighter r²SCAN+rVV10 relaxations of the phases in our DFT code, 13 runs (95 atoms): 71 to 651 s each on 8 vCPUs (AMD EPYC, Intel Xeon).", "r²SCAN+rVV10 single points in our DFT code, with a search for lower electronic states and Bader charges (95 atoms): 1,778 s on 8 vCPUs (AMD EPYC).", "the phases, bands and saddle relaxed again in r²SCAN, in our DFT code, with steps from PET-MAD (95 atoms): 2,646 s on 8 vCPUs (AMD EPYC).", "tighter r²SCAN relaxations of the phases in our DFT code (95 atoms): 421 s on 8 vCPUs (Intel Xeon).", "r²SCAN single points in our DFT code, with a search for lower electronic states (95 atoms): 1,117 s on 8 vCPUs (Intel Xeon).", "the phases, bands and saddle relaxed again in PBEsol, in our DFT code, with steps from PET-MAD (95 atoms): 1,709 s on 8 vCPUs (Intel Xeon).", "tighter PBEsol relaxations of the phases in our DFT code (95 atoms): 194 s on 8 vCPUs (AMD EPYC).", "PBEsol single points in our DFT code, with a search for lower electronic states (95 atoms): 474 s on 8 vCPUs (AMD EPYC).", "the phases, bands and saddle relaxed again in LDA, in our DFT code, with steps from PET-MAD (95 atoms): 6,461 s on 8 vCPUs (Intel Xeon).", "tighter LDA relaxations of the phases in our DFT code (95 atoms): 202 s on 8 vCPUs (Intel Xeon).", "LDA single points in our DFT code, with a search for lower electronic states (95 atoms): 408 s on 8 vCPUs (AMD EPYC).", "HSE06 single points in our DFT code, with a search for lower electronic states (95 atoms): 4,550 s on 16 vCPUs (Intel Xeon).", "r²SCAN+rVV10 single points in our DFT code, with a search for lower electronic states, 3 runs (95 atoms): 335 to 604 s each on 8 vCPUs (Intel Xeon).", "HSE06 single points in our DFT code, with a search for lower electronic states (95 atoms): 93 s on one H100."]}